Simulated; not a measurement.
{"subject": "Segregation of Zr to the coincidence interface of Ru(0001) with β-Si3N4(0001)", "series": ["Guests at the coincidence interface of Ru(0001) with β-Si3N4(0001), in which the guest changes", "Zr at the interfaces of Ru (hcp), in which the other material or the faces that meet changes"], "method": "Plane-wave PAW r²SCAN, at a cutoff of 510 eV, with no spin–orbit coupling, zero-point energy or entropy. The periodic cell has 318 sites and one guest for every 1.58 nm² of the interface, 13.5 Å from its images. Its size is fixed, and its second interface, whose atoms are held, is 12.5 Å away across the Ru. The learned potential PET-MAD proposed forms at the interface from 33 starts. r²SCAN relaxed 7 of those forms, mostly the likeliest to be lowest. The perfect crystal, in a cell of 96 sites, was searched likewise. The starts had the guest both on sites and in holes, and an atom that it replaces goes to the perfect crystal. A guest beside a vacancy wasn't tried, and a large one may lie lower there. Nor was it tried on the sites of the Si3N4 or inside that, where it may lie lower. Relaxations ran to 0.015 eV/Å, looser than the program's default, on 2 k-points with a Gaussian smearing of 0.25 eV. Each energy is a single point on 16 k-points, at a smearing of 0.15 eV, with a search for lower electronic states, extrapolated to no smearing. In those the program solves a few k-points and interpolates to the rest, which isn't its default, and the search's trials take a coarser mesh. The other cells' meshes are about as dense. The other methods are such single points on r²SCAN's lowest structures, scaled to their own volume of Ru: PBEsol (480 eV, lengths × 0.9954) and RPBE (480 eV, lengths × 1.0116). Neighbours are an element's atoms up to 1.25 times as far as its nearest. A segregation energy is a form's energy less that of the guest's lowest form in the perfect crystal, so a negative one means that the interface binds it. Whether the guest would dissolve or precipitate isn't tested.", "known_errors": "In our tests on 6 cases at interfaces, twice the area moved the lowest segregation energy by 0.04 eV on average (8% of the mean size, and at most 0.11 eV), and the change in the work of separation by 0.07 eV on average (8% of the mean size, and at most 0.18 eV). Harder searches on other potentials found a form over 0.05 eV lower, in the bulk or at the interface, in none of 20 random cases, and on the faces in 4 of 20. None of those tests had a compound wire or SiO2. ", "lab_check": "Too few measurements could be compared to pass or fail our segregation energies at interfaces. Against the only one, a loosely measured enthalpy at Al's interface with Al₂O₃, r²SCAN bound the guest too weakly, by 57% of the measured size.", "clean_interface": {"method": "r²SCAN", "surface_cells_of_wire_and_partner": [25, 3], "angle_between_their_shortest_lattice_vectors_deg": 30.0, "wire_strain_percent": 0, "partner_principal_strains_percent": [2.6, 2.6], "wire_thickness_A": 12.5, "partner_thickness_A": 12.0, "wire_atoms_in_a_full_layer": 25, "wire_atoms_added_at_the_interface": 0, "wires_outer_layers": [{"atoms": 25, "spacing_from_the_partners_first_layer_A": 2.01}], "pairs_across_the_interface": {"Ru-N": {"shortest_A": 2.09, "within_2.6_A": {"pairs_per_nm2": 11.4, "mean_A": 2.26}}, "Ru-Si": {"shortest_A": 2.3, "within_3.08_A": {"pairs_per_nm2": 17.1, "mean_A": 2.69}}}, "work_of_separation_J_m2": 2.63, "work_of_parting_one_layer_within_the_wire_J_m2": 5.14, "found_by": "learned potentials' searches over translations and the number of the wire's atoms, with the lowest forms relaxed in r²SCAN. The orientation and termination were chosen, and the interface was kept sharp."}, "in_the_perfect_crystal": [{"form": "in place of Ru", "r²SCAN": {"site_without_the_guest": {"neighbours": "12 Ru at a mean 2.67 Å", "Voronoi_volume_A3": 13.5}, "guest_to_neighbours_A": {"Ru": [2.71, 2.71, 2.71, 2.71, 2.71, 2.71, 2.76, 2.76, 2.76, 2.76, 2.76, 2.77]}, "guest_Voronoi_volume_A3": 14.5, "largest_move_of_the_host_A": 0.07, "guest_Bader_charge_e": 1.58}}], "at_the_interface": [{"form": "interstitial, 1.3 Å from the plane, towards the Si3N4", "such_places_per_nm2": 1.89, "r²SCAN": {"nearest_site_of_the_clean_cell_A": 2.38, "guest_to_neighbours_A": {"N": [2.24, 2.32, 2.39, 2.57, 2.63, 2.7], "Ru": [2.62, 2.86], "Si": [2.76, 2.79, 2.97, 3.01, 3.04, 3.07]}, "guest_Voronoi_volume_A3": 14.3, "largest_move_of_the_host_A": 0.3, "guest_Bader_charge_e": 1.95, "segregation_energy_eV": -2.42}}, {"form": "in place of Ru, 0.2 Å from the plane", "such_places_per_nm2": 0.63, "r²SCAN": {"site_without_the_guest": {"neighbours": "9 Ru at a mean 2.62 Å and 4 N at a mean 3.22 Å", "Voronoi_volume_A3": 15.0}, "guest_off_that_site_A": 0.81, "guest_to_neighbours_A": {"N": [2.42, 2.71, 2.72, 2.72], "Ru": [2.74, 2.74, 2.75, 2.84, 2.84, 2.85, 3.2, 3.21, 3.21], "Si": [3.16, 3.16, 3.16, 3.91, 3.91, 3.92]}, "guest_Voronoi_volume_A3": 15.7, "largest_move_of_the_host_A": 0.07, "guest_Bader_charge_e": 1.81, "segregation_energy_eV": -2.25}}, {"form": "in place of Ru, 0.2 Å from the plane (the roomiest site)", "such_places_per_nm2": 1.89, "r²SCAN": {"site_without_the_guest": {"neighbours": "9 Ru at a mean 2.66 Å, 4 N at a mean 3.35 Å and 2 Si at a mean 3.29 Å", "Voronoi_volume_A3": 15.1}, "guest_off_that_site_A": 0.89, "guest_to_neighbours_A": {"N": [2.38, 2.47, 2.66], "Ru": [2.66, 2.71, 2.81, 2.83, 3.09, 3.18, 3.18, 3.26], "Si": [2.87, 2.93, 3.21]}, "guest_Voronoi_volume_A3": 15.5, "largest_move_of_the_host_A": 0.21, "guest_Bader_charge_e": 1.8, "segregation_energy_eV": -2.14}}, {"form": "in place of Ru, 1.0 Å from the plane", "such_places_per_nm2": 1.89, "r²SCAN": {"site_without_the_guest": {"neighbours": "1 N at a mean 2.15 Å and 9 Ru at a mean 2.68 Å", "Voronoi_volume_A3": 14.2}, "guest_off_that_site_A": 0.48, "guest_to_neighbours_A": {"N": [2.11], "Ru": [2.74, 2.76, 2.76, 2.76, 2.79, 2.94, 2.94, 3.04, 3.05]}, "guest_Voronoi_volume_A3": 16.0, "largest_move_of_the_host_A": 0.23, "guest_Bader_charge_e": 1.78, "segregation_energy_eV": -2.03}}, {"form": "in place of Ru, 0.4 Å from the plane", "such_places_per_nm2": 1.89, "r²SCAN": {"site_without_the_guest": {"neighbours": "1 N at a mean 2.49 Å, 9 Ru at a mean 2.68 Å and 1 Si at a mean 2.62 Å", "Voronoi_volume_A3": 14.9}, "guest_off_that_site_A": 0.6, "guest_to_neighbours_A": {"N": [2.33, 2.54], "Ru": [2.69, 2.7, 2.74, 2.75, 2.97, 3.03, 3.03, 3.1, 3.17], "Si": [2.71, 3.38]}, "guest_Voronoi_volume_A3": 16.1, "largest_move_of_the_host_A": 0.5, "guest_Bader_charge_e": 1.77, "segregation_energy_eV": -1.77}}, {"form": "in place of Ru, 0.9 Å from the plane", "such_places_per_nm2": 1.89, "r²SCAN": {"site_without_the_guest": {"neighbours": "1 N at a mean 2.19 Å and 9 Ru at a mean 2.68 Å", "Voronoi_volume_A3": 14.1}, "guest_to_neighbours_A": {"N": [2.13], "Ru": [2.74, 2.74, 2.78, 2.79, 2.8, 2.83, 2.87, 2.87, 2.91]}, "guest_Voronoi_volume_A3": 15.7, "largest_move_of_the_host_A": 0.17, "guest_Bader_charge_e": 1.75, "segregation_energy_eV": -1.7}}, {"form": "in place of Ru, 1.0 Å from the plane (the tightest site)", "such_places_per_nm2": 1.89, "r²SCAN": {"site_without_the_guest": {"neighbours": "1 N at a mean 2.09 Å, 1 Si at a mean 2.44 Å and 9 Ru at a mean 2.68 Å", "Voronoi_volume_A3": 12.8}, "guest_to_neighbours_A": {"N": [2.06], "Si": [2.61], "Ru": [2.67, 2.68, 2.7, 2.71, 2.75, 2.87, 2.89, 2.9, 2.98]}, "guest_Voronoi_volume_A3": 14.3, "largest_move_of_the_host_A": 0.24, "guest_Bader_charge_e": 1.71, "segregation_energy_eV": -0.92}}], "lowest_form": {"segregation_energy_eV": {"r²SCAN": -2.42, "PBEsol": -2.4, "RPBE": -1.99}, "agreement": "The methods agree on the sign. In r²SCAN, PBEsol and RPBE the interface binds the guest. They span 0.43 eV, or 18% of the largest."}, "cohesion": {"method": "The cell is parted between its two materials by 13 Å of vacuum, with a dipole correction, and relaxed. The change in the work of separation is the guest's energy on the faces less that in its lowest form at the interface (Rice and Wang's measure), so a positive one strengthens it and a negative one embrittles it. This is ideal brittle parting, with no plasticity, and it matters only as far as the guest gathers there. r²SCAN relaxed 6 of the potential's forms on the faces. The two materials stay joined at the cell's second interface.", "lab_check": "This sort missed its lab check, of the sign of a guest's effect on adhesion. With the guest in the lowest form that counted on either face, r²SCAN (in some cases r²SCAN+rVV10) had the right sign in 12 of 13 cases where it lowers a measured adhesion, and in 6 of 11 where it raises one (3 of 11 before we found values on oxides' faces unsound, and stopped counting them). With the guest kept on the wire's face those were 9 of 13 and 9 of 11. Most of the measurements are loose, and a bare face can be far more reactive than a real one.", "doubts": ["Some of these results are doubtful; see the notes after them."], "with_the_guest_on_the_face_of_the_wire": {"form": "in place of Ru, 0.4 Å beyond the outermost plane of the face of Ru", "r²SCAN": {"site_without_the_guest": {"neighbours": "9 Ru at a mean 2.66 Å"}, "guest_off_that_site_A": 0.4, "guest_to_neighbours_A": {"Ru": [2.81, 2.81, 2.82, 2.82, 2.82, 2.82, 2.88, 2.88, 2.89]}, "largest_move_of_the_host_A": 0.1, "guest_Bader_charge_e": 1.52, "change_in_work_function_eV": -0.12, "segregation_energy_eV": -1.56}, "change_in_work_of_separation_eV_per_guest": {"r²SCAN": 0.86, "PBEsol": 0.78, "RPBE": 0.65}, "at_this_coverage": {"r²SCAN": {"J_m2": 0.09, "percent_of_the_clean_work": 3.3}}, "agreement": "The methods agree on the sign. In r²SCAN, PBEsol and RPBE it raises the work of this parting, which isn't the easiest. They span 0.21 eV, or 24% of the largest."}, "with_the_guest_on_the_face_of_the_other_material": {"form": "added, 0.3 Å beyond the outermost plane of the face of Si3N4", "r²SCAN": {"guest_to_neighbours_A": {"N": [2.12, 2.14, 2.25], "Si": [2.62, 2.89, 3.01, 3.14]}, "largest_move_of_the_host_A": 1.3, "guest_Bader_charge_e": 2.19, "change_in_work_function_eV": -0.37, "segregation_energy_eV": -2.08}, "change_in_work_of_separation_eV_per_guest": {"r²SCAN": 0.34, "PBEsol": 0.14, "RPBE": 0.17}, "at_this_coverage": {"r²SCAN": {"J_m2": 0.03, "percent_of_the_clean_work": 1.3}}, "agreement": "The methods agree on the sign. In r²SCAN, PBEsol and RPBE it raises the work of separation of the interface. They span 0.20 eV, or 59% of the largest."}, "notes_on_the_results": {"doubts": ["So its faces are metastable, and the value of a guest that disturbs them is unsure by up to about 0.7 eV.", "The bare Si3N4 is rough and soft. "]}}, "structure": {"about": "The lowest form at the interface, relaxed in r²SCAN, in Å, from the guest outwards. The interface is normal to z.", "cell": [[13.522, 0.0, 0.0], [-6.761, 11.71, 0.0], [0.0, 0.0, 24.551]], "atoms": "Zr 0.00 0.00 0.00; N -2.01 0.98 -0.20; N 0.04 -2.31 -0.19; N 1.96 1.35 -0.21; N 2.09 -1.03 1.09; Ru 1.01 -0.07 -2.42; N -0.15 2.35 1.16; N -2.00 -1.41 1.14; Si 2.73 -0.18 -0.33; Si -1.13 2.53 -0.32; Ru -1.82 0.03 -2.21; Si -1.70 -2.42 -0.30; Si -2.79 0.18 1.11; Si 1.19 -2.59 1.06; Si 1.63 2.34 1.12; Ru -0.31 -2.34 -2.32; Ru -0.36 2.26 -2.45; N -2.22 1.00 2.55; N 2.06 1.41 2.55; N 0.25 -2.52 2.53; Si -1.19 2.44 2.57; Si 2.76 -0.21 2.53; Si -1.51 -2.33 2.57; Ru 2.28 2.19 -2.28; Ru 2.31 -2.46 -2.38; Ru 3.76 -0.06 -2.40; N 4.47 0.04 -0.24; Ru -0.42 -0.82 -4.40; N -2.13 3.96 -0.23; Ru -3.19 -2.29 -2.21; Ru -3.21 2.27 -2.35; N -4.49 -0.04 0.94; N 2.28 -3.94 0.95; N 2.31 3.92 1.01; N -2.21 -4.11 -0.21; N -0.19 2.42 4.00; N 2.26 -1.08 3.95; N -1.99 -1.46 3.99; Si -2.73 0.14 3.98; Ru 0.98 1.49 -4.49; Si 1.57 2.26 3.98; Si 1.24 -2.53 3.96; Ru -1.79 1.49 -4.44; Ru -4.47 -0.04 -2.37; N -2.22 3.87 2.51; Ru 2.32 -0.87 -4.48; N -2.21 -3.93 2.52; N 4.52 -0.05 2.50; Ru 0.87 4.62 -2.28; N -4.61 -2.55 -0.37; N 4.55 -2.70 -0.27; Si -3.90 3.60 -0.30; N -4.44 2.74 1.12; Ru 0.96 -4.70 -2.36; N 0.26 5.39 -0.36; Ru -1.83 4.50 -2.39; Ru -3.11 -0.84 -4.37; N 4.75 2.45 1.14; Si 5.23 1.66 -0.33; N -0.12 -5.40 1.11; Ru 0.93 -3.18 -4.40; Si -5.17 -1.66 1.02; Ru -1.84 -4.64 -2.38; Si 4.04 -3.68 1.02; Si 1.26 5.33 1.04; Si -1.10 -5.50 -0.31; Ru -1.77 -3.12 -4.40; Si 5.60 -1.36 -0.30; Si -5.54 1.37 1.02; Si -1.45 5.62 -0.32; Si -4.02 -4.21 -0.33; Si 4.07 4.05 1.04; N 0.25 5.30 2.49; N -4.69 -2.50 2.50; Ru -0.40 3.84 -4.45; N 4.52 -2.88 2.51; Si 1.63 -5.60 1.02; N -2.21 0.99 5.40; N 2.05 1.38 5.39; Ru 3.61 1.50 -4.46; N 0.25 -2.50 5.39; N -4.48 -0.04 3.93; N 2.29 3.87 3.93; Si -3.98 3.67 2.53; Ru 4.94 2.31 -2.50; N 2.29 -3.95 3.93; Si 5.25 1.57 2.54; Si -1.16 -5.37 2.52; Ru 4.98 -2.54 -2.33; Si -1.19 2.43 5.44; Si 2.78 -0.23 5.40; Si -1.51 -2.33 5.44; Si -1.50 5.50 2.51; Ru 2.28 3.83 -4.35; Si -3.97 -4.11 2.54; Si 5.58 -1.47 2.53; Ru 3.67 4.67 -2.29; Ru 3.58 -4.75 -2.35; Ru -4.51 1.51 -4.38; Ru 3.65 -3.21 -4.41; Ru 0.94 -0.07 -6.56; N -4.49 2.82 3.97; Ru -3.19 3.82 -4.41; N 4.77 2.43 3.97; N -0.18 -5.39 3.95; Ru -5.89 2.25 -2.26; Si 1.24 5.30 3.93; N -6.56 1.36 -0.38; Si -5.20 -1.66 3.94; Ru -1.79 -0.06 -6.52; Ru 5.05 -0.89 -4.41; Si 4.04 -3.75 3.94; Ru 6.45 -0.06 -2.24; N 6.62 -1.44 1.12; Si -5.52 1.39 3.94; N -4.59 5.17 -0.29; Ru -0.42 2.28 -6.54; Si 4.05 4.05 3.93; Ru -0.42 -2.39 -6.53; Ru -4.60 4.69 -2.34; Si 1.58 -5.57 3.94; N -2.23 3.86 5.42; Ru -4.48 -3.17 -4.45; N -2.22 -3.95 5.43; N 4.54 -0.05 5.42; Ru -0.42 -5.52 -4.40; N -6.51 1.40 2.50; N 4.78 -5.28 1.10; N 2.29 -1.09 6.82; N -0.19 2.43 6.87; N -2.00 -1.47 6.87; Ru 2.29 2.30 -6.57; Ru -5.83 -0.87 -4.35; Ru 2.29 -2.42 -6.54; Si 1.57 2.25 6.81; Si -2.72 0.14 6.83; Si 1.25 -2.52 6.81; Ru 2.27 -5.53 -4.41; N -4.68 5.28 2.51; Ru 3.65 -0.07 -6.55; N 0.25 5.31 5.36; N -4.71 -2.53 5.38; Ru -3.14 2.27 -6.53; Ru -3.13 -2.39 -6.52; N 4.56 -2.91 5.38; Si -3.99 3.66 5.42; Si -1.18 -5.37 5.39; Si 5.25 1.57 5.42; Ru -3.13 -5.55 -4.45; N 6.57 -1.49 3.97; Si -1.51 5.47 5.39; Si -3.98 -4.14 5.42; Si 5.58 -1.48 5.42; Ru -4.48 -0.06 -6.56; Ru 0.94 4.61 -6.56; Ru 0.93 -4.74 -6.53; N 2.28 3.86 6.82; N -4.48 -0.05 6.84; N 4.78 -5.36 3.95; Ru -1.78 4.62 -6.53; N 2.28 -3.96 6.83; Ru -1.77 -4.73 -6.53; Ru -5.88 3.84 -4.37; Ru 6.41 -4.81 -2.28; Ru 6.36 -3.22 -4.36; Ru 7.75 -2.45 -2.25; Ru 4.99 2.29 -6.53; N -6.51 1.40 5.38; N -2.21 1.04 8.22; Ru -7.17 1.49 -4.46; N 2.10 1.36 8.20; Ru 5.01 -2.42 -6.53; N 0.22 -2.53 8.21; Ru 4.98 -5.53 -4.40; N -4.49 2.81 6.86; N -0.20 -5.38 6.82; N 4.76 2.43 6.86; Si 1.24 5.28 6.80; Si -5.19 -1.67 6.82; Ru -0.42 -0.84 -8.68; Si 2.81 -0.25 8.28; Si -1.17 2.44 8.34; Si 4.05 -3.77 6.81; Si -1.51 -2.31 8.35; Ru 3.62 4.62 -6.56; Ru 3.64 -4.75 -6.53; Ru 0.93 1.49 -8.70; Si 4.04 4.04 6.80; Si -5.52 1.38 6.82; N -4.72 5.27 5.38; Ru -7.28 4.60 -2.29; Si 1.56 -5.57 6.81; Ru -1.77 1.50 -8.70; Ru 2.28 -0.82 -8.69; Ru -5.83 2.28 -6.53; Ru 6.36 -0.08 -6.52; Ru -4.50 4.61 -6.53; Ru -3.12 -0.85 -8.69; Ru 0.91 -3.19 -8.68; Ru -1.77 -3.19 -8.67; N -2.24 3.83 8.41; Ru -0.43 3.86 -8.69; Ru 3.62 1.49 -8.69; N -2.23 -3.93 8.41; N 4.56 -0.06 8.41; N 6.57 -1.49 6.86; N 0.22 5.26 8.20; Ru 2.28 3.84 -8.70; N -4.67 -2.57 8.22; N 4.55 -2.89 8.21; Ru -4.48 1.52 -8.69; N 4.76 -5.39 6.81; N 2.24 -1.13 9.60; Si -1.19 -5.35 8.28; Ru 3.64 -3.17 -8.68; Si -4.01 3.64 8.35; Si 5.23 1.57 8.34; Ru -3.12 3.85 -8.67; Si 1.24 -2.49 9.61; Si 1.64 2.20 9.63; Si -1.54 5.44 8.28; N -1.85 -1.33 9.77; Si -2.65 0.24 9.68; Ru 4.98 -0.84 -8.68; N -0.12 2.47 9.78; N -8.86 4.82 -0.37; Si -3.97 -4.17 8.34; Si 5.60 -1.50 8.35; Ru 6.33 -4.75 -6.54; Ru -4.48 -3.19 -8.70; Ru -0.44 -5.53 -8.68; Ru 7.69 -2.40 -6.52; N 9.03 -4.98 1.15; Ru -8.56 3.90 -4.46; Ru 7.65 -5.59 -4.45; Ru -5.85 -0.85 -8.68; N -8.96 4.91 2.50; Ru 9.03 -4.79 -2.49; Ru 2.29 -5.54 -8.68; N 2.28 3.85 9.58; N -4.48 -0.05 9.61; N -6.56 1.37 8.22; N 2.28 -3.96 9.61; Ru -3.11 -5.53 -8.68; Ru -7.19 4.63 -6.55; N -4.69 5.25 8.21; Ru 0.92 -0.07 -10.84; Ru -1.76 -0.03 -10.82; Ru -0.42 2.31 -10.76; Si 1.17 5.23 9.63; N -0.15 -5.41 9.60; N 9.03 -4.97 3.97; Ru -0.44 -2.39 -10.82; Si -5.13 -1.78 9.68; Si 4.07 -3.79 9.61; N 4.68 2.46 9.78; Ru -5.83 3.84 -8.69; N -4.69 2.86 9.77; Ru 6.34 -3.18 -8.68; Si 4.03 4.12 9.63; Si 1.53 -5.59 9.61; Ru 2.26 -2.38 -10.75; Si -5.65 1.38 9.68; Ru 2.28 2.24 -10.85; Ru -7.19 1.51 -8.70; Ru 5.00 -5.54 -8.68; Ru 3.61 -0.04 -10.87; Ru -3.07 2.30 -10.80; Ru -3.14 -2.45 -10.80; N -8.96 4.89 5.37; Ru -0.51 -0.89 11.61; Ru -4.48 -0.06 -10.79; Ru 0.86 1.45 11.65; Ru 0.92 -4.77 -10.75; Ru -1.78 1.49 11.59; Ru 0.90 4.65 -10.85; Ru 2.27 -0.85 11.63; N 6.62 -1.69 9.77; Ru -1.75 4.64 -10.87; N 4.75 -5.34 9.60; Ru -1.77 -4.77 -10.87; Ru 4.96 2.28 -10.76; Ru 9.04 -4.75 -6.52; Ru 5.01 -2.38 -10.82; Ru -0.42 3.81 11.57; Ru -3.15 -0.91 11.77; Ru 3.66 1.53 11.57; Ru 0.88 -3.17 11.79; Ru -1.79 -3.20 11.68; Ru 3.66 -4.73 -10.75; Ru 3.67 4.65 -10.85; N 9.04 -5.00 6.86; Ru 6.30 -0.02 -10.80; Ru -5.85 2.28 -10.83; Ru 2.28 3.85 11.74; Ru -4.47 4.61 -10.82; Ru -4.40 1.52 11.77; Ru -3.10 3.85 11.68; Ru 4.98 -0.81 11.68; Ru 3.66 -3.14 11.79; Ru -8.53 3.85 -8.70; Ru -4.49 -3.17 11.59; Ru 7.68 -5.53 -8.70; Ru -0.40 -5.52 11.63; N -8.99 4.93 8.20; Ru -5.88 -0.78 11.77; Ru -3.16 -5.51 11.57; Ru 2.30 -5.56 11.79; Ru 6.33 -4.72 -10.84; Ru -5.74 3.80 11.61; Ru 7.71 -2.42 -10.83; Ru 6.33 -3.07 11.61; Ru -7.17 1.51 11.59; Ru 4.98 -5.50 11.63; Ru -7.16 4.63 -10.84; N 9.05 -5.09 9.78; Ru 9.06 -4.76 -10.76; Ru -8.45 3.82 11.65; Ru 7.67 -5.43 11.65"}, "run_times": ["relaxations with the learned potential PET-MAD, which propose the guest's sites, 3 runs (96 to 318 atoms): 101 to 828 s each on 16 vCPUs (AMD EPYC, Intel Xeon).", "r²SCAN relaxation, 4 runs (96 to 97 atoms): 80 to 475 s each on 8 vCPUs (AMD EPYC).", "r²SCAN single point, with a search for lower electronic states, in the DFT code, 2 runs (96 atoms): 664 to 1,066 s each on 8 vCPUs (AMD EPYC).", "PBEsol stresses of the perfect crystal, for its lattice, in the DFT code (2 atoms): 13 s on 16 vCPUs (AMD EPYC).", "PBEsol single point, with a search for lower electronic states, in the DFT code, 2 runs (96 atoms): 370 to 578 s each on 8 vCPUs (AMD EPYC).", "RPBE stresses of the perfect crystal, for its lattice, in the DFT code (2 atoms): 13 s on 16 vCPUs (AMD EPYC).", "RPBE single point, with a search for lower electronic states, in the DFT code, 2 runs (96 atoms): 524 to 588 s each on 8 vCPUs (AMD EPYC).", "r²SCAN relaxation, 9 runs (318 to 319 atoms): 439 to 799 s each on 16 vCPUs (AMD EPYC, Intel Xeon).", "r²SCAN single point, with a search for lower electronic states, in the DFT code, 2 runs (318 atoms): 98 to 161 s each on one H200.", "r²SCAN relaxation, 13 runs (317 to 319 atoms): 18 to 69 s each on one H100.", "r²SCAN single point, with a search for lower electronic states, in the DFT code, 10 runs (318 to 319 atoms): 100 to 199 s each on one H100.", "PBEsol single point, with a search for lower electronic states, in the DFT code, 4 runs (318 to 319 atoms): 54 to 90 s each on one H100.", "PBEsol single point, with a search for lower electronic states, in the DFT code, 2 runs (318 atoms): 62 to 79 s each on one H200.", "RPBE single point, with a search for lower electronic states, in the DFT code, 4 runs (318 to 319 atoms): 64 to 104 s each on one H100.", "RPBE single point, with a search for lower electronic states, in the DFT code, 2 runs (318 atoms): 68 to 84 s each on one H200.", "r²SCAN relaxation (318 atoms): 30 s on one H200.", "r²SCAN relaxation (317 atoms): 533 s on 32 vCPUs (Intel Xeon)."]}